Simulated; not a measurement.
{"formula": "La4As2PS", "space_group": "P2/m", "property": "plasma frequency and Fermi velocity", "method": {"name": "r²SCAN+rVV10", "program": "The DFT code and BoltzTraP2 26.3.1", "known_error": "In our tests on 28 metals, its plasma frequencies missed the measured ones by 13% in the median and were mostly too high, most of all in the magnets Fe and FeSn, at 1.7 and 2.6 times the measured."}, "notes": ["BoltzTraP2 interpolated the bands from 1808 irreducible k-points. The sums over the Fermi surface are at 300 K, without spin–orbit coupling. The plasma frequency is Drude's, unscreened. All electrons are taken to have one mean free path λ, which isn't calculated. Correlations that make electrons heavier are left out."], "structure": {"cell": {"a": 7.421, "b": 4.295, "c": 7.433, "beta": 109.5}, "sites": [["La", "2m", 0.2541, 0, 0.7534], ["La", "2n", 0.252, 0.5, 0.2478], ["As", "1a", 0, 0, 0], ["As", "1f", 0, 0.5, 0.5], ["P", "1e", 0.5, 0.5, 0], ["S", "1g", 0.5, 0, 0.5]], "relaxed_in": "r²SCAN+rVV10", "starting_structure": "a calculated one from the Alexandria database"}, "values": {"plasma_frequency_eV": 3.35, "rms_fermi_velocity_1e5_m_per_s": 6.83, "resistivity_times_mean_free_path_1e-16_ohm_m2": 30.0, "lowest_plasma_frequency_eV": 3.33, "highest_plasma_frequency_eV": 3.36, "resistivity_times_mean_free_path_along_best_axis_1e-16_ohm_m2": 29.5, "resistivity_times_mean_free_path_along_worst_axis_1e-16_ohm_m2": 30.9}, "ground_state": {"method": "r²SCAN+rVV10", "program": "dft", "energy_above_hull_meV_per_atom": 7, "magnetic_order": "none"}, "notes_on_the_results": {"notes": ["The plasma frequency is 3.33 eV at 6° from [10−1] and 3.36 across that direction, with a root mean square of 3.35. On their own k-mesh, these sums have 0.26 states per eV and atom at the Fermi level.", "The resistivity times λ is 29.5 × 10⁻¹⁶ Ω m² along b, 29.6 along [101] and 30.9 along [10−1], with a harmonic mean of 30.0."]}, "run_times": {"this_property": ["r²SCAN+rVV10 single point with band energies, 7 runs (8 atoms, 224 k-points): from 11 s (bands at 100 k-points) to 49 s (bands at 1,808 k-points) on 16 vCPUs (AMD EPYC), summing to 2.7 min.", "BoltzTraP2, band interpolation and Boltzmann transport, 4 runs (8 atoms, 2 bands): from 3 s (100 irreducible k-points) to 12 s (1,808 irreducible k-points) on 4 vCPUs, summing to 22 s.", "Together these used 45 vCPU-minutes."]}}